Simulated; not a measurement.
{"material": "amorphous SiO₂/largely crystalline HfO₂ with an oxide layer of 75% Th and 25% Al", "family": "dipole layers between amorphous silica and largely crystalline hafnia", "design": {"dopant": "Th", "codopant": "Al", "share": 25}, "added_cations_1e14_per_cm2": {"Al": 1.81, "Th": 5.44}, "method": "Learned potentials made this structure. NEP89 quenched the two films, and PET-MAD relaxed them, and then, with every mass set to 25 u, melted the middle of the stack at 5000 K, held it at 3200 K for 4.5 ps, cooled it to 1400 K in 9 ps and then to 100 K, and relaxed it. r²SCAN at 500 eV (PAW, Γ point, dipole correction) then relaxed it for up to 12 steps, towards 0.12 eV/Å. Atoms tagged 0 stayed where the potentials put them, and those tagged 2 moved as one body. The undoped stacks' and crystalline oxides' values were calculated beforehand in the DFT code, with the same PAW files. A threshold shift is the vacuum step of a blank, which is the same stack with a layer of HfO₂, less this stack's.", "check_against_measurements": "This method missed its check: for six elements, differences between mean shifts were 0.32 V off, where 0.25 was allowed and predicting no change gives 0.44. That supports a large change's direction, and not its size. The other quantities are unchecked. Measured with Al alone, in other stacks: +40 mV for each 10¹⁴/cm² (Suarez-Segovia et al., IEEE Electron Device Letters), and +0.12 V for 0.56 nm of its oxide (Zheng et al., IEEE Transactions on Electron Devices, 2022). No measured shift was compared for Th.", "limits": "There is no silicon channel, gate metal or fixed charge, and the layer was put at the interface by hand. The potentials have no explicit long-range electrostatics. PET-MAD's energies favour large dipoles more than r²SCAN's do, so it probably exaggerates differences between layers. The slab's free faces can set its gap. The melt's height is fixed by an assumed volume for each oxide, which the added thickness mostly repeats.", "note": "This is one small glass. Its step scatters from glass to glass by 0.6 to 1.2 V, depending on the layer, so only the mean of many is a prediction. A state's shares are as the DFT code divides it among the atoms, and another division would give other shares.", "zero_of_the_shifts": "The blank only adds HfO₂ to HfO₂, which should shift nothing, yet its vacuum step lies 0.26 ± 0.05 V from that of the stack with no layer, for an unknown cause. So the zero of these shifts is unsure by about that much, and those from the blank were mostly more negative than the measured ones. This layer's mean shift is negative from the blank and positive from the stack with no layer, so the calculation doesn't show which way it moves a threshold.", "threshold_shift_of_all_cells_V": {"mean": -0.252, "standard_error": 0.064, "cells": 127, "mean_from_the_stack_with_no_layer": 0.019}, "r2SCAN": {"vacuum_step_hafnia_less_silica_eV": -0.84, "slab_gap_eV": 4.269, "highest_filled_state_shares": {"O": 0.91, "Si": 0.01, "Hf": 0.02, "Al": 0.0, "Th": 0.06}, "lowest_empty_state_shares": {"O": 0.39, "Si": 0.0, "Hf": 0.6, "Al": 0.0, "Th": 0.01}, "threshold_shift_V": -0.136, "largest_force_left_eV_per_angstrom": 0.089, "dopants": {"Al": {"effective_coordination_number": 3.94, "oxygen_bond_angstrom": 1.756, "share_of_its_oxygens_on_Si": 0.62, "share_of_its_oxygens_on_Hf": 0.25}, "Th": {"effective_coordination_number": 4.94, "oxygen_bond_angstrom": 2.287, "share_of_its_oxygens_on_Si": 0.22, "share_of_its_oxygens_on_Hf": 0.61}}, "Si_O_Si_bridges": 43, "oxygens_on_one_Si": 10, "O_O_bonds": 0}, "structure_from_the_learned_potentials": {"cell_angstrom": [10.5, 10.5, 30.0], "elements": "O O O O O O Si O Si Si Si O O O O O Si Si Si O O O O O O Si Si Si O O O Si O O O O Si O O O O Si O O O O Si Si O O Si Si O O Si O O O O O Si Si Si Si O O O Si O O O Si O O Hf O O Hf O Hf O O O Hf O Hf O O O O Hf O Hf Hf Hf Hf O O O O O O Hf O O O Hf O Hf O O O O Hf O O Hf Hf O O O Hf O O Hf O Hf O O O Hf Hf O O O Hf Hf O O O O Hf O O O O O O O Al O O Th Th Th O Th O Al O O O O Th O O Th", "tags": "10111001101101000101001001100010000101111001000010001111001111100101010121112212222122111221211121121122211112112222121221122112211122122111222111111111111111111111111", "positions_angstrom": [[8.051, 2.267, 10.478], [5.072, 6.774, 6.709], [4.456, 7.502, 9.995], [7.439, 4.462, 11.668], [0.234, 8.137, 12.174], [7.881, 7.636, 6.372], [1.552, 8.604, 6.714], [6.879, 8.214, 11.13], [4.447, 5.84, 9.809], [4.148, 9.952, 6.547], [0.887, 10.42, 14.322], [3.702, 5.144, 11.042], [2.979, 3.093, 6.616], [4.303, 1.15, 13.178], [3.766, 5.393, 8.439], [9.77, 1.144, 8.804], [4.413, 2.364, 6.848], [7.408, 9.78, 11.146], [8.202, 1.289, 9.207], [6.068, 5.789, 10.025], [1.189, 4.68, 8.198], [5.832, 3.13, 6.54], [0.777, 0.113, 12.697], [2.469, 7.542, 7.579], [9.342, 5.638, 5.651], [2.244, 5.825, 11.406], [4.924, 1.096, 11.716], [9.357, 4.074, 6.097], [6.7, 7.83, 8.563], [0.802, 9.751, 7.578], [1.427, 6.289, 10.089], [0.252, 5.694, 9.059], [4.373, 0.968, 5.999], [9.897, 6.681, 8.059], [2.63, 5.498, 6.116], [8.542, 6.538, 12.689], [3.447, 0.871, 9.001], [0.573, 2.313, 16.851], [0.51, 9.882, 10.182], [5.614, 2.539, 11.342], [9.668, 4.312, 12.926], [7.42, 2.819, 6.82], [1.883, 1.278, 8.818], [6.923, 3.371, 16.142], [0.444, 3.66, 6.009], [4.423, 2.023, 8.436], [1.805, 4.212, 6.741], [0.62, 0.262, 8.817], [9.972, 0.384, 14.922], [3.784, 10.035, 8.139], [9.432, 7.019, 6.518], [6.34, 7.835, 6.986], [6.188, 0.054, 11.834], [9.649, 5.283, 10.299], [6.107, 7.45, 9.965], [1.603, 4.623, 12.274], [8.34, 2.939, 5.411], [7.462, 1.465, 7.753], [2.678, 6.99, 12.436], [3.864, 0.662, 10.555], [7.165, 2.855, 11.755], [8.867, 5.238, 11.773], [1.651, 2.395, 15.637], [3.541, 6.37, 7.164], [8.438, 3.956, 7.496], [7.596, 10.333, 9.637], [2.795, 9.296, 5.842], [0.628, 4.628, 13.546], [5.598, 9.187, 6.422], [8.846, 9.906, 11.849], [0.24, 7.899, 5.975], [10.456, 9.632, 11.691], [7.79, 3.115, 22.57], [0.747, 7.647, 17.319], [2.472, 6.73, 20.489], [6.896, 6.088, 14.956], [7.789, 10.116, 22.571], [3.951, 1.362, 23.068], [1.468, 8.894, 14.609], [1.286, 6.61, 24.163], [7.833, 1.364, 24.528], [10.318, 6.612, 22.769], [10.317, 3.112, 22.771], [7.821, 3.305, 20.25], [2.58, 4.861, 24.539], [1.286, 3.11, 24.163], [1.817, 5.072, 17.184], [3.487, 7.151, 18.771], [8.776, 1.344, 20.48], [7.833, 4.863, 24.526], [6.54, 3.11, 24.157], [3.794, 8.342, 20.997], [9.203, 4.862, 23.055], [2.391, 3.052, 20.448], [8.843, 6.597, 14.757], [7.807, 9.889, 20.401], [0.14, 1.361, 24.584], [3.122, 2.952, 15.987], [0.805, 3.494, 19.234], [5.394, 1.36, 24.589], [6.177, 2.466, 19.695], [6.564, 8.123, 20.497], [1.286, 10.11, 24.163], [0.139, 4.862, 24.585], [2.54, 6.614, 22.582], [1.269, 8.457, 20.547], [10.407, 5.057, 18.134], [1.974, 0.979, 14.932], [4.811, 1.332, 18.878], [10.316, 10.111, 22.772], [9.102, 8.32, 20.934], [3.678, 1.386, 20.858], [5.064, 10.111, 22.776], [6.54, 6.61, 24.157], [2.581, 1.364, 24.54], [5.393, 8.36, 24.588], [4.986, 8.52, 19.277], [9.203, 1.361, 23.056], [0.774, 6.219, 19.572], [2.538, 3.116, 22.58], [7.791, 6.615, 22.57], [7.908, 6.544, 20.437], [5.925, 7.899, 17.602], [2.581, 8.363, 24.537], [3.953, 8.361, 23.066], [8.928, 6.564, 18.674], [10.41, 8.252, 19.01], [5.393, 4.861, 24.588], [7.832, 8.362, 24.525], [8.959, 4.884, 21.015], [2.183, 10.243, 20.401], [10.292, 1.632, 18.745], [0.139, 8.36, 24.585], [5.064, 3.111, 22.776], [3.457, 2.92, 18.688], [6.54, 10.11, 24.158], [9.204, 8.361, 23.055], [7.159, 0.693, 15.194], [5.212, 1.0, 16.982], [6.22, 10.274, 19.206], [5.065, 6.61, 22.774], [3.951, 4.86, 23.067], [2.538, 10.117, 22.581], [3.272, 4.878, 20.888], [0.665, 10.251, 18.818], [8.51, 8.253, 15.634], [7.458, 2.408, 13.275], [4.576, 5.161, 17.074], [6.751, 5.129, 19.6], [3.273, 4.052, 17.352], [4.875, 4.147, 13.926], [0.6, 6.166, 14.196], [5.248, 6.035, 13.4], [8.801, 2.228, 15.39], [6.802, 5.329, 17.243], [8.899, 3.579, 18.56], [5.288, 2.082, 14.933], [8.762, 1.113, 17.418], [1.353, 7.649, 13.383], [8.667, 9.32, 18.698], [9.239, 5.254, 16.277], [3.604, 10.064, 18.941], [0.874, 3.428, 14.595], [2.749, 7.121, 16.637], [3.95, 6.957, 14.815], [1.101, 1.441, 20.566], [7.341, 9.773, 16.852]]}, "structure_after_r2SCAN": {"cell_angstrom": [10.5, 10.5, 30.0], "elements": "O O O O O O Si O Si Si Si O O O O O Si Si Si O O O O O O Si Si Si O O O Si O O O O Si O O O O Si O O O O Si Si O O Si Si O O Si O O O O O Si Si Si Si O O O Si O O O Si O O Hf O O Hf O Hf O O O Hf O Hf O O O O Hf O Hf Hf Hf Hf O O O O O O Hf O O O Hf O Hf O O O O Hf O O Hf Hf O O O Hf O O Hf O Hf O O O Hf Hf O O O Hf Hf O O O O Hf O O O O O O O Al O O Th Th Th O Th O Al O O O O Th O O Th", "tags": "10111001101101000101001001100010000101111001000010001111001111100101010121112212222122111221211121121122211112112222121221122112211122122111222111111111111111111111111", "positions_angstrom": [[8.069, 2.288, 10.451], [5.072, 6.774, 6.709], [4.519, 7.415, 10.104], [7.39, 4.464, 11.607], [0.266, 8.047, 12.061], [7.881, 7.636, 6.372], [1.552, 8.604, 6.714], [6.972, 8.127, 11.094], [4.494, 5.767, 9.8], [4.148, 9.952, 6.547], [0.844, 10.291, 14.279], [3.742, 5.015, 10.988], [2.979, 3.093, 6.616], [4.304, 1.064, 13.136], [3.766, 5.393, 8.439], [9.77, 1.144, 8.804], [4.413, 2.364, 6.848], [7.441, 9.717, 11.122], [8.202, 1.289, 9.207], [6.122, 5.701, 9.875], [1.189, 4.68, 8.198], [5.832, 3.13, 6.54], [0.822, 0.013, 12.654], [2.469, 7.542, 7.579], [9.342, 5.638, 5.651], [2.272, 5.659, 11.361], [4.937, 1.008, 11.686], [9.357, 4.074, 6.097], [6.7, 7.83, 8.563], [0.802, 9.751, 7.578], [1.445, 6.223, 10.09], [0.252, 5.694, 9.059], [4.373, 0.968, 5.999], [9.897, 6.681, 8.059], [2.63, 5.498, 6.116], [8.596, 6.492, 12.615], [3.447, 0.871, 9.001], [0.524, 2.215, 16.75], [0.515, 9.847, 10.145], [5.618, 2.442, 11.261], [9.645, 4.199, 12.786], [7.42, 2.819, 6.82], [1.883, 1.278, 8.818], [6.852, 3.355, 16.006], [0.444, 3.66, 6.009], [4.423, 2.023, 8.436], [1.805, 4.212, 6.741], [0.62, 0.262, 8.817], [9.932, 0.304, 14.821], [3.784, 10.035, 8.139], [9.432, 7.019, 6.518], [6.34, 7.835, 6.986], [6.18, -0.067, 11.798], [9.628, 5.254, 10.239], [6.164, 7.361, 9.958], [1.605, 4.433, 12.169], [8.34, 2.939, 5.411], [7.462, 1.465, 7.753], [2.681, 6.808, 12.414], [3.862, 0.602, 10.534], [7.135, 2.854, 11.696], [8.846, 5.189, 11.705], [1.588, 2.255, 15.536], [3.541, 6.37, 7.164], [8.438, 3.956, 7.496], [7.611, 10.325, 9.631], [2.795, 9.296, 5.842], [0.602, 4.473, 13.425], [5.598, 9.187, 6.422], [8.876, 9.852, 11.826], [0.24, 7.899, 5.975], [10.483, 9.56, 11.646], [7.666, 3.074, 22.396], [0.618, 7.565, 17.174], [2.359, 6.681, 20.322], [6.885, 6.071, 14.839], [7.666, 10.075, 22.397], [3.828, 1.32, 22.893], [1.381, 8.741, 14.543], [1.162, 6.569, 23.988], [7.71, 1.322, 24.353], [10.194, 6.571, 22.594], [10.193, 3.071, 22.596], [7.711, 3.261, 20.083], [2.457, 4.82, 24.364], [1.162, 3.069, 23.989], [1.723, 5.024, 17.048], [3.408, 7.078, 18.629], [8.669, 1.301, 20.335], [7.709, 4.822, 24.352], [6.417, 3.069, 23.983], [3.673, 8.315, 20.826], [9.08, 4.82, 22.881], [2.292, 3.004, 20.28], [8.833, 6.552, 14.682], [7.696, 9.844, 20.238], [0.016, 1.32, 24.409], [3.028, 2.896, 15.845], [0.704, 3.456, 19.1], [5.27, 1.319, 24.414], [6.076, 2.421, 19.518], [6.449, 8.08, 20.344], [1.163, 10.069, 23.989], [0.016, 4.821, 24.41], [2.416, 6.573, 22.407], [1.16, 8.405, 20.381], [10.316, 5.008, 18.002], [1.954, 0.807, 14.923], [4.701, 1.281, 18.729], [10.192, 10.069, 22.598], [8.99, 8.271, 20.763], [3.577, 1.331, 20.687], [4.94, 10.07, 22.601], [6.416, 6.569, 23.982], [2.457, 1.323, 24.366], [5.269, 8.319, 24.414], [4.881, 8.475, 19.125], [9.08, 1.32, 22.881], [0.653, 6.172, 19.439], [2.415, 3.074, 22.406], [7.667, 6.574, 22.396], [7.786, 6.499, 20.277], [5.826, 7.859, 17.442], [2.457, 8.322, 24.363], [3.829, 8.319, 22.892], [8.802, 6.52, 18.514], [10.288, 8.198, 18.854], [5.27, 4.82, 24.414], [7.709, 8.321, 24.351], [8.84, 4.849, 20.848], [2.078, 10.179, 20.226], [10.192, 1.578, 18.618], [0.015, 8.318, 24.411], [4.941, 3.07, 22.601], [3.358, 2.877, 18.526], [6.417, 10.068, 23.983], [9.08, 8.32, 22.881], [7.075, 0.689, 15.076], [5.114, 0.95, 16.845], [6.098, 10.232, 19.076], [4.941, 6.569, 22.6], [3.828, 4.819, 22.893], [2.415, 10.076, 22.407], [3.161, 4.83, 20.719], [0.546, 10.188, 18.667], [8.481, 8.21, 15.524], [7.425, 2.409, 13.202], [4.485, 5.084, 16.878], [6.63, 5.092, 19.442], [3.165, 4.012, 17.2], [4.775, 4.174, 13.816], [0.604, 6.007, 14.078], [5.184, 6.078, 13.344], [8.738, 2.176, 15.284], [6.702, 5.317, 17.099], [8.809, 3.528, 18.414], [5.218, 2.145, 14.859], [8.663, 1.073, 17.284], [1.332, 7.515, 13.291], [8.542, 9.271, 18.537], [9.188, 5.174, 16.138], [3.49, 10.002, 18.752], [0.802, 3.24, 14.446], [2.653, 7.094, 16.509], [3.926, 7.074, 14.739], [1.006, 1.385, 20.398], [7.244, 9.731, 16.701]]}, "run_times": ["melt and quench of 2 cells with the learned potential PET-MAD, 64 runs (167 atoms): 3,600 to 5,682 s each on 4 vCPUs (AMD EPYC).", "r²SCAN relaxation, 127 runs (167 atoms): 162 to 1,112 s each on 16 vCPUs (AMD EPYC, Intel Xeon).", "HSE06 single point, 4 runs (167 atoms): 688 to 862 s each on 16 vCPUs (AMD EPYC, Intel Xeon)."]}